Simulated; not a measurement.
{"reaction": "CoF2 + SiH4 → CoHF + SiH3F", "what": "Exchange of F in cobalt difluoride with SiH4, giving the hydride and SiH3–F, in the gas", "about": "Each species is calculated as one uncharged molecule in vacuum, in its lowest form found, whatever its form in a real solid, liquid or vapour. Molecules are chosen to fill series, and some have never been made.", "series": ["Exchange of X in CoX2 with SiH4, giving the hydride and SiH3–X, in the gas", "Exchange of F in CoF2 with a co-reactant, in the gas"], "method": {"program": "The DFT code, in Gaussian basis sets, with all electrons and scalar relativity (X2C).", "structures": "Shapes, conformers and spins were searched with the learned potential OrbMol-v2. The lowest few of each spin were then relaxed in PBE0-D3(BJ), which also gave the harmonic vibrations. That used x2c-TZVPPall on C and H, and the energies' basis on other atoms.", "energies": "Single points on those structures, each with a search for lower electronic states, in x2c-TZVPPall (quadruple zeta from K on) with added diffuse functions, and with no counterpoise correction. Open shells are unrestricted, and so is a singlet where that lowers it. Each species has the spin that is lowest in ωB97M-V, which is the main method. ωB97M(2) is a double hybrid. Its second-order term can fail badly for a partly filled d shell, above all in the first row.", "CCSD(T)": "On restricted Hartree–Fock orbitals, in x2c-TZVPPall, plus MP2's change on going to x2c-QZVPPall with added diffuse functions. Hf to Hg instead have cc-pwCVTZ-PP and cc-pwCVQZ-PP, with core potentials. The valence is correlated, with any shells just under it, and the rest is frozen. It isn't extrapolated to a complete basis. Where CCSD(T)'s reference wasn't Hartree–Fock's lowest determinant, both runs of MP2 kept that reference, by maximum overlap. ", "thermal_terms": "An ideal gas at 1 bar, of rigid rotors with PBE0-D3(BJ)'s unscaled harmonic vibrations. The entropy of modes under about 100 cm⁻¹ is damped by Grimme's formula. Only one conformer counts, so entropies and free energies of floppy molecules are rough. All the methods share these terms, and the spin–orbit shift.", "charges_and_bond_orders": "Intrinsic charges and spin populations come from the DFT code's own form of intrinsic atomic orbitals, and bond orders are Wiberg–Mayer indices in similar orbitals.", "spin_orbit_coupling": "Only degenerate radicals' first-order lowering is counted, from their PBE0 orbitals, or for a free atom from the DFT code's built-in PBE atom."}, "check_against_measurements": "This reaction counts as unchecked, as the check had too few cases like it. On 30 measured exchange enthalpies (nearly all the mean, per ligand, of replacing all of a centre's halides, methyls or hydrides with HF or water), ωB97M-V is off by a mean of 5 kJ/mol (11%), and passes the marks that were set beforehand.", "check_of_the_search": "Of 139 random reactions that were searched again, with 2.5 times the effort and other random starts, 0 of 263 species and 2 of 32 saddles came out over 4 kJ/mol lower. The largest fall in a barrier was 41 kJ/mol (13%). The reaction enthalpies moved by a mean of 0.1 kJ/mol (0.04%). That leaves out 1 whose repeat hadn't ended.", "doubts": ["Some of these results are doubtful; see the notes after them."], "products_less_reactants": {"enthalpy_at_298_K_kJ_per_mol": {"ωB97M-V": -12.2, "PBE0-D3(BJ)": -5.4, "r²SCAN-D4": 0.1, "ωB97M(2)": -7.0, "CCSD(T)": -15.8}, "agreement": "The 5 values leave its sign open, as at least one is within 4 kJ/mol of zero. They span 16 kJ/mol, or 130% of ωB97M-V's.", "its_parts_kJ_per_mol": {"ωB97M-V electronic energy": -10.6, "spin–orbit shift": 0.0, "PBE0-D3(BJ) zero-point energy": -0.1, "heating to 298 K": -1.5}, "PBE0-D3(BJ)_entropy_at_298_K_J_per_mol_K": 16, "ωB97M-V_Gibbs_energy_at_1_bar_kJ_per_mol": {"298 K": -17, "500 K": -20, "700 K": -24}, "D3(BJ)_dispersion's_part_of_PBE0's_value_kJ_per_mol": -0.1}, "barrier": {"path": "One step, in the reactant's spin, in which one molecule of silane passes a hydrogen to the centre and takes the ligand, through a four-membered ring. No other mechanism was searched, and one may be faster. Oxidative addition followed by reductive elimination, a common path on a centre with d electrons to spare, wasn't searched.", "search": "It's the lowest found in 16 tries with the learned potential OrbMol-v2, refined in PBE0-D3(BJ). It was followed downhill to both sides in PBE0-D3(BJ) too.", "check_against_measurements": "This kind of step is unchecked, as the check had no such case. A check on 9 measured activation energies (of β-hydride elimination from alkyls of B, Al and Ga, and of the decay of SiH4, Si2H6 and GeH4) missed its marks, as only 5 gave a saddle in PBE0. With ωB97M-V added for such saddles, 9 of the same cases give one, and ωB97M-V is off by a mean of 10 kJ/mol (6.3%), and most on Si2H6, whose saddle lies under its products. Its changes between like molecules are 83% off, and too few are clear for a verdict.", "from_the_separate_reactants_to_the_saddle_without_tunnelling": {"enthalpy_at_298_K_kJ_per_mol": {"ωB97M-V": 18.9, "PBE0-D3(BJ)": 16.7, "r²SCAN-D4": 14.9, "ωB97M(2)": 24.9, "CCSD(T)": 16.8}, "agreement": "The 5 values agree on its sign. They span 10 kJ/mol, or 53% of ωB97M-V's.", "its_parts_kJ_per_mol": {"ωB97M-V electronic energy": 9.2, "spin–orbit shift": 9.2, "PBE0-D3(BJ) zero-point energy": 5.0, "heating to 298 K": -4.4}, "PBE0-D3(BJ)_entropy_at_298_K_J_per_mol_K": -113, "ωB97M-V_Gibbs_energy_at_1_bar_kJ_per_mol": {"298 K": 53, "500 K": 77, "700 K": 102}, "D3(BJ)_dispersion's_part_of_PBE0's_value_kJ_per_mol": -5.9}, "saddle_in_PBE0-D3(BJ)": {"imaginary_wavenumber_cm⁻¹": 267, "breaking": [{"bond": "Si–H", "length_Å": 1.749, "order": 0.5}, {"bond": "Co–F", "length_Å": 1.948, "order": 0.22}], "forming": [{"bond": "Co–H", "length_Å": 1.662, "order": 0.31}, {"bond": "F–Si", "length_Å": 1.816, "order": 0.37}], "moving_hydrogen's_intrinsic_charge_e": -0.32, "centre's_intrinsic_charge_e": 1.33, "atoms_Å": "Co 0.000 0.000 0.000; F 1.841 0.499 0.394; F -1.640 -0.397 0.467; Si 2.458 0.243 -1.294; H 0.733 0.030 -1.491; H 3.614 1.088 -0.885; H 2.284 0.669 -2.716; H 2.798 -1.195 -1.270"}}, "rates": {"method": "Transition-state theory for this one path, with no tunnelling or recrossing, for a free precursor molecule in 100 Pa of the co-reactant. It's capped where the step or its reverse would outrun the collisions of hard spheres 5 Å across. Oxidative addition followed by reductive elimination, a common path on a centre with d electrons to spare, wasn't searched. It's the forward rate alone, in the high-pressure limit, so a small molecule at a reactor's pressure can be far slower, and a surface far faster. The rates aren't checked against measurements, and an error of 10 kJ/mol changes one 8-fold at 300 °C. The methods share their entropies, whose error can be tenfold too, and isn't in the spread.", "200 °C": {"log10_of_the_rate_per_s": {"ωB97M-V": 1.9, "PBE0-D3(BJ)": 2.1, "r²SCAN-D4": 2.3, "ωB97M(2)": 1.2, "CCSD(T)": 2.1}, "spread_across_methods_in_powers_of_ten": 1.1, "in_ωB97M-V": {"set_by": "the saddle", "ΔH_kJ_per_mol": 18, "log10_of_the_prefactor_of_exp(−ΔH/RT)_per_s": 3.8}}, "300 °C": {"log10_of_the_rate_per_s": {"ωB97M-V": 2.2, "PBE0-D3(BJ)": 2.4, "r²SCAN-D4": 2.6, "ωB97M(2)": 1.7, "CCSD(T)": 2.4}, "spread_across_methods_in_powers_of_ten": 0.9, "in_ωB97M-V": {"set_by": "the saddle", "ΔH_kJ_per_mol": 17, "log10_of_the_prefactor_of_exp(−ΔH/RT)_per_s": 3.8}}, "400 °C": {"log10_of_the_rate_per_s": {"ωB97M-V": 2.5, "PBE0-D3(BJ)": 2.7, "r²SCAN-D4": 2.8, "ωB97M(2)": 2.0, "CCSD(T)": 2.7}, "spread_across_methods_in_powers_of_ten": 0.8, "in_ωB97M-V": {"set_by": "the saddle", "ΔH_kJ_per_mol": 17, "log10_of_the_prefactor_of_exp(−ΔH/RT)_per_s": 3.8}}}, "species": [{"species": "CoF2", "name": "cobalt difluoride", "formula": "CoF2", "spin": "quartet", "⟨S²⟩_in_ωB97M-V": 3.765, "spins_tried": ["doublet", "quartet"], "starts_relaxed": {"by the learned potential": 14, "by DFT, until clearly higher": 6}, "in_PBE0-D3(BJ)": {"bonds_to_the_centre": [{"ligand": "F", "count": 2, "distances_Å": {"Co–F": 1.731}, "bond_order": 0.52, "relaxed_force_constant_N_per_m": 408, "ligand's_intrinsic_charge_e": -0.71}], "angles_degrees": {"F–Co–F": [180]}, "centre's_charge_e": {"intrinsic": 1.41, "Bader": 1.41}, "centre's_intrinsic_spin_population": 2.81, "dipole_moment_D": 0.0, "highest_filled_level_eV": -8.89, "orbital_gap_eV": 4.93, "zero_point_energy_kJ_per_mol": 10.2, "entropy_at_298_K_J_per_mol_K": 261, "strongest_harmonic_infrared_bands_[cm⁻¹,km/mol]": [[162, 78], [771, 222]], "atoms_Å": "Co 0.000 0.000 0.000; F 1.620 -0.147 0.593; F -1.619 0.148 -0.594"}}, {"species": "SiH4", "name": "silane", "formula": "H4Si", "smiles": "[SiH4]", "spin": "singlet"}, {"species": "CoHF", "name": "fluorohydridocobalt", "formula": "HCoF", "spin": "quartet", "⟨S²⟩_in_ωB97M-V": 3.759, "spins_tried": ["doublet", "quartet"], "starts_relaxed": {"by the learned potential": 14, "by DFT, until clearly higher": 6}, "in_PBE0-D3(BJ)": {"bonds_to_the_centre": [{"ligand": "H", "count": 1, "distances_Å": {"Co–H": 1.565}, "bond_order": 0.7, "relaxed_force_constant_N_per_m": 207, "ligand's_intrinsic_charge_e": -0.46}, {"ligand": "F", "count": 1, "distances_Å": {"Co–F": 1.761}, "bond_order": 0.41, "relaxed_force_constant_N_per_m": 368, "ligand's_intrinsic_charge_e": -0.75}], "angles_degrees": {"F–Co–H": [180]}, "centre's_charge_e": {"intrinsic": 1.21, "Bader": 1.14}, "centre's_intrinsic_spin_population": 2.97, "dipole_moment_D": 1.38, "highest_filled_level_eV": -8.74, "orbital_gap_eV": 5.1, "zero_point_energy_kJ_per_mol": 20.0, "entropy_at_298_K_J_per_mol_K": 243, "strongest_harmonic_infrared_bands_[cm⁻¹,km/mol]": [[397, 262], [658, 122], [1886, 185]], "atoms_Å": "Co 0.000 0.000 0.000; H -0.820 -1.256 -0.444; F 0.924 1.413 0.499"}}, {"species": "SiH3F", "name": "fluorosilane", "formula": "H3FSi", "spin": "singlet", "starts_relaxed": {"by the learned potential": 16, "by DFT, until clearly higher": 3}, "in_PBE0-D3(BJ)": {"bonds_to_the_centre": [{"ligand": "H", "count": 3, "distances_Å": {"Si–H": 1.481}, "bond_order": 0.93, "relaxed_force_constant_N_per_m": 290, "ligand's_intrinsic_charge_e": -0.15}, {"ligand": "F", "count": 1, "distances_Å": {"Si–F": 1.601}, "bond_order": 0.66, "relaxed_force_constant_N_per_m": 518, "ligand's_intrinsic_charge_e": -0.57}], "angles_degrees": {"F–Si–H": [108], "H–Si–H": [111]}, "centre's_charge_e": {"intrinsic": 1.01, "Bader": 2.88}, "dipole_moment_D": 1.3, "highest_filled_level_eV": -9.79, "orbital_gap_eV": 9.32, "zero_point_energy_kJ_per_mol": 71.4, "entropy_at_298_K_J_per_mol_K": 239, "strongest_harmonic_infrared_bands_[cm⁻¹,km/mol]": [[717, 103], [871, 65], [954, 155], [979, 183], [2250, 287]], "atoms_Å": "Si 0.000 0.000 0.000; H 0.004 1.118 -0.970; H -0.949 0.270 1.104; H 1.362 -0.237 0.529; F -0.480 -1.324 -0.762"}}], "notes_on_the_results": {"doubts": ["The DFT code warned of CoF2 in r²SCAN-D4 (unstable start), so that method's value is less sure.", "The DFT code warned of CoF2 in CCSD(T) (reference not lowest), so that method's value is less sure."]}, "run_times": ["search over shapes, conformers and spins, with the learned potential OrbMol-v2, 4 runs (3 to 5 atoms): 10 to 14 s each on 4 vCPUs (AMD EPYC, Intel Xeon).", "PBE0-D3(BJ) relaxations and vibrations, in the DFT code, 4 runs (3 to 5 atoms): 10 to 451 s each on 4 vCPUs (AMD EPYC).", "single points in four functionals, with PBE0's charges and bond orders, in the DFT code, 5 runs (3 to 8 atoms): 12 to 152 s each on 4 vCPUs (AMD EPYC).", "CCSD(T) in a triple-zeta basis, and MP2 in a quadruple-zeta one, in the DFT code, 5 runs (3 to 5 atoms): 4 to 115 s each on 4 vCPUs (AMD EPYC).", "search for the saddle point, with the learned potential OrbMol-v2 (8 atoms): 85 s on 4 vCPUs (AMD EPYC).", "PBE0-D3(BJ) saddle search and vibrations, in the DFT code (8 atoms): 496 s on 4 vCPUs (AMD EPYC).", "CCSD(T) in a triple-zeta basis, and MP2 in a quadruple-zeta one, in the DFT code (8 atoms): 466 s on 8 vCPUs (AMD EPYC)."]}